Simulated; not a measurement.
{"formula": "PuPd", "space_group": "Pnma", "property": "optical response and colour of a metal", "method": {"name": "r²SCAN", "program": "dft", "known_error": "In our tests on 21 metals, its reflectance near 633 nm missed the measured one by 4 percentage points in the median, but by 19 to 28 in copper, TiN and AuAl₂, and in an earlier test by 38 in VN."}, "notes": ["The spectrum is that of independent particles, without local fields or spin–orbit coupling. The free electrons' damping isn't calculated, but taken as 0.1 eV. The transitions between bands are smeared by 0.1 eV, and their lifetimes, which would smooth peaks and dips, are left out.", "A reflectance is a flat surface's at normal incidence, and the colour is that of its mirror reflection in daylight. They and ε are means over polarisations. The film is free-standing and has that mean ε, and the sunlight is AM1.5G. The sphere is far smaller than the wavelength, and a value for a range is a mean over photon energy.", "These are the figures of the magnetic order that is given, and can change much with that order. The plasma energy and colour can be far off if the moments are false. Correlation, which makes the electrons of a narrow f band heavier, is left out, so the real plasma energies are probably lower. r²SCAN misplaces the f levels of Pu, so the transitions from or to them are unreliable.", "The lowest plasmon is taken as the first energy at which ε₁ rises through zero with an ε₂ under 2, or under 5 if that zero is sharp. The strongest peak of energy loss can lie far higher. Over 8 eV ε₁ often grazes zero, so the plasmon can be many eV wide, and another zero could have counted. Its energy hasn't been tested against measurement.", "The remaining notes are on the crystal's structure and ground state.", "A real form can lie above another if it is made at high pressure or temperature. DFT can also misrank two forms, as r²SCAN puts rutile above anatase, and hcp Co above bcc.", "A partly filled 5f shell has several states in r²SCAN, and a calculation can end in one that is up to 0.1 eV per atom above the lowest, with another gap and another ranking of the magnetic orders. In our tests, r²SCAN's volumes for metals with moments on plutonium ran from 6% too small to 10% too large.", "The ground state's moments on plutonium are the spins alone, without the orbital moments that spin–orbit coupling brings. The real moments on plutonium, and their order, may be quite different, and in many such metals they vanish.", "DFT can miss strong correlation in the 5f bands of plutonium, so the real states at the Fermi level may be quite different.", "r²SCAN can give a metal moments that are too large, or that the real one lacks, and can choose the wrong order."], "caution": "The crystal's structure or ground state is in some doubt; see the notes after the results.", "values": {"unscreened_plasma_energy_of_free_electrons_eV": 3.06, "polarisation_of_plasmon_and_onset": "none, as they are those of the mean ε", "lowest_plasmon_eV": 11.7, "interband_onset_eV": null, "reflectance_percent": {"450 nm": 47, "550 nm": 53, "633 nm": 54, "650 nm": 55}, "permittivity_at_633_nm": {"ε1": -0.99, "ε2": 19}, "interband_ε2": {"0.5 eV": 51, "0.75 eV": 42, "1 eV": 34, "1.25 eV": 29, "1.5 eV": 25, "2 eV": 19, "3 eV": 12, "5 eV": 7.9}, "plasmonic_quality_−ε1/ε2_at_633_nm": 0.05, "colour_CIELAB": {"L*": 78, "a*": -1, "b*": 5, "C*": 6}, "sunlight_absorbed_by_an_opaque_piece_percent": 44, "daylight_through_a_10_nm_film_percent": 26, "width_of_hyperbolic_range_eV": 0.0, "absorption_of_a_small_sphere_in_water_um2_per_um3": {"400 to 700 nm": 18, "700 to 1350 nm": 5.3}, "mean_interband_ε2_from_800_to_2500_nm": 35}, "structure": {"cell": {"a": 7.253, "b": 4.487, "c": 5.749}, "sites": [["Pu", "4c", 0.1797, 0.25, 0.1447], ["Pd", "4c", 0.044, 0.25, 0.6486]], "relaxed_in": "r²SCAN", "starting_structure": "a measured one from the Crystallography Open Database"}, "ground_state": {"method": "r²SCAN", "program": "dft", "energy_above_hull_meV_per_atom": 12, "magnetic_order": "ferromagnetic", "kind_of_order_is_decided_in_this_method": false}, "notes_on_the_results": {"notes": ["The free electrons' plasma energy is 3.06 eV (3.0 along a, 3.1 along b and 3.1 along c). The mean ε₁ first rises through zero at 0.86 eV, but with an ε₂ of 38 that is too damped to count as a plasmon. The lowest zero that is sharp, or has little loss, is the plasmon at 11.70 eV.", "The mean ε₂ of the transitions between bands is already over 1 at 0.3 eV, the lowest energy that is looked at, so no onset is given. A clear window, in which it stays under 1 just above the plasmon, is looked for only where the plasmon lies under 5 eV.", "At 633 nm, by axis, ε is 0.45 + 20i along a, −3.7 + 17i along b and 0.31 + 21i along c. Depending on the polarisation, it reflects 53% along a, 56% along b and 55% along c, a contrast of 3 points.", "The absorption of a small sphere of it in water has no strong, clear peak between 0.5 and 5 eV, but rises to 64 μm² per μm³ by 5 eV. The sphere's plasmon needs ε₁ near −3.5 and a small ε₂.", "From 1.07 eV to 2.26 eV, ε₁ is negative for one polarisation and positive for another, and that is the widest of several such stretches. But to count as hyperbolic it has to be larger in size than ε₂ in both, and no such range is 0.05 eV wide. Within that stretch it comes nearest at 1.72 eV, where ε is 1.1 + 21i along a, −4.7 + 20i along b and 2.7 + 22i along c.", "The remaining notes are on the crystal's structure and ground state.", "The crystal lies 12 meV per atom above another structure of this formula, one built by analogy with a form of SmPd, in space group Cmcm.", "The magnetic order is undecided, since the lowest states are too close to rank with confidence."]}, "run_times": {"this_property": ["r²SCAN single point with independent-particle optics, with its SCF unconverged, 2 runs (8 atoms, 576 k-points, 121 empty bands, spin-polarised): 3.9 to 6.7 min each on 16 vCPUs (AMD EPYC).", "r²SCAN single point with independent-particle optics (8 atoms, 576 k-points, 121 empty bands, spin-polarised): 28 min on 32 vCPUs (Intel Xeon).", "Together these used 18 vCPU-hours."]}}